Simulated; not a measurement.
{"formula": "Ca5As2OS", "space_group": "Cmc2_1", "property": "effective masses", "method": {"name": "r²SCAN without spin–orbit coupling or phonons, as the bare bands' conductivity masses, averaged over each edge's carriers at 300 K", "program": "The DFT code and BoltzTraP2 26.3.1", "known_error": "In our tests against HSE06 with spin–orbit coupling, r²SCAN's mean masses were 8% off for the electrons of 12 semiconductors and 13% off for the holes of nine, which were mostly too light."}, "notes": ["A carrier's mass is the harmonic mean over directions.", "The distance to the next band is the least at one k-point, among the states within 0.1 eV of the edge.", "Values are capped at 50 mₑ. A heavier mass is only rough, and the interpolation's noise can make it far too light.", "Coordinates of k are in the reciprocal axes of the conventional cell.", "The remaining notes are on the crystal's structure and ground state.", "The gap in r²SCAN is typically 20 to 30% too narrow, by our tests."], "values": {"electron_mass_mₑ": 0.4, "electron_masses_by_direction_mₑ": {"along a": 0.2, "along c": 0.47, "along b": 2.5}, "electron_density_of_states_mass_mₑ": 0.58, "effective_density_of_conduction_states_at_300_K_per_cm3": 1.1e+19, "conduction_bottom_at": "zone-boundary point k = (0, 1, 0)", "distance_to_the_next_conduction_band_eV": 0.24, "hole_mass_mₑ": 0.45, "hole_masses_by_direction_mₑ": {"along a": 0.16, "along c": 2.2, "along b": "over 50"}, "hole_density_of_states_mass_mₑ": 1.7, "effective_density_of_valence_states_at_300_K_per_cm3": 5.7e+19, "valence_top_at": "zone-boundary point k = (0, 1, 0)", "distance_to_the_next_valence_band_eV": 0.04}, "structure": {"cell": {"a": 4.186, "b": 16.77, "c": 11.892}, "sites": [["Ca", "4a", 0, 0.0084, 0], ["Ca", "4a", 0, 0.1337, 0.2242], ["Ca", "4a", 0, 0.1705, 0.5872], ["Ca", "4a", 0, 0.212, 0.8955], ["Ca", "4a", 0, 0.4635, 0.2417], ["As", "4a", 0, 0.3663, 0.535], ["As", "4a", 0, 0.3915, 0.9102], ["O", "4a", 0, 0.0368, 0.6744], ["S", "4a", 0, 0.2969, 0.2338]], "relaxed_in": "r²SCAN", "starting_structure": "a calculated one from the Alexandria database"}, "ground_state": {"method": "r²SCAN", "program": "dft", "energy_above_hull_meV_per_atom": 93, "magnetic_order": "none"}, "notes_on_the_results": {"notes": ["Holes, whose edge lies at the zone-boundary point k = (0, 1, 0): 0.16 mₑ along a, 2.16 along c and 110 along b, with a harmonic mean of 0.45. Their density-of-states mass, with all bands and valleys, is 1.72 mₑ. At the edge's own wavevector, the next band lies 0.28 eV lower. Among the states within 0.1 eV of the edge, that vertical distance falls to about 0.04 eV."]}, "run_times": {"this_property": ["r²SCAN single point with band energies, 6 runs (18 atoms, 24 k-points): from 12 s (bands at 34 k-points) to 53 s (bands at 320 k-points) on 16 vCPUs (AMD EPYC), summing to 3.6 min.", "BoltzTraP2, band interpolation and Boltzmann transport (18 atoms, 7 bands, 607 irreducible k-points): 14 s on 4 vCPUs (AMD EPYC).", "Together these used 59 vCPU-minutes."]}}